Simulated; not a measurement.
{"formula": "Rb3LiTh2S6", "space_group": "C2/m", "property": "spin–orbit splittings at the band edges", "method": {"name": "r²SCAN with spin–orbit coupling", "program": "dft", "known_error": "In our tests on 11 semiconductors with no atom heavier than tellurium, r²SCAN's split-off energies were typically 5% under the measured ones (in Carrier and Wei, arXiv:cond-mat/0403409), while its gaps are usually too narrow, and its spin splittings have had only one test against measurement (Sakano et al., arXiv:1205.3005)."}, "notes": ["The bands, and so the gap, were made self-consistent with spin–orbit coupling, with no atom moved.", "The crystal has an inversion, which with time reversal keeps every level twofold, so no band's spins are split.", "Coordinates of k are in the reciprocal axes of the conventional cell.", "The remaining notes are on the crystal's structure and ground state.", "The gap in r²SCAN+rVV10 is typically 20 to 30% too narrow, by our tests."], "structure": {"cell": {"a": 7.209, "b": 12.507, "c": 7.954, "beta": 107.31}, "sites": [["Rb", "2a", 0, 0, 0], ["Rb", "4g", 0, 0.342, 0], ["Li", "2d", 0, 0.5, 0.5], ["Th", "4h", 0, 0.1672, 0.5], ["S", "4i", 0.2208, 0, 0.6936], ["S", "8j", 0.24, 0.326, 0.6999]], "relaxed_in": "r²SCAN+rVV10", "starting_structure": "a calculated one from the Alexandria database"}, "values": {"r²SCAN_gap_without_the_coupling_eV": 3.27, "r²SCAN_gap_with_the_coupling_eV": 3.23, "valence_top_at": "zone-boundary point k = (0.5, 0.5, 0)", "conduction_bottom_at": "zone-boundary point k = (0.5, 0.5, −0.5)", "valence_spin_splitting_meV": 0, "valence_spin_splitting_coefficient_α_eV_Å": 0, "conduction_spin_splitting_meV": 0, "conduction_spin_splitting_coefficient_α_eV_Å": 0}, "ground_state": {"method": "r²SCAN+rVV10", "program": "dft", "energy_above_hull_meV_per_atom": 21, "magnetic_order": "none"}, "notes_on_the_results": {"notes": ["Without the coupling, neither edge is a threefold level that lies clear of the other bands, so no split-off energy is given."]}, "run_times": {"this_property": ["r²SCAN single point, 2 runs (12 atoms): 14 s (30 k-points) and 28 s (108 k-points) on 4 vCPUs (Intel Xeon).", "r²SCAN single point with band energies, 2 runs (12 atoms, 30 k-points): 5 s (bands at 70 k-points) and 13 s (bands at 80 k-points) on 16 vCPUs.", "r²SCAN single point with band energies, 2 runs (12 atoms, 30 k-points): 13 s (bands at 15 k-points) and 18 s (bands at 45 k-points) on 4 vCPUs (Intel Xeon).", "r²SCAN+SOC single point with band energies (12 atoms, 30 k-points, with a search for the band edges over many further k-points): 17 s on 16 vCPUs (Intel Xeon).", "Together these used 14 vCPU-minutes."]}}